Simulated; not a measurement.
{"formula": "MnGeF6", "space_group": "Fm-3m", "property": "lattice thermal conductivity", "of": {"temperature_K": 300}, "method": {"name": "harmonic phonons by finite displacements in r²SCAN+U", "program": "Our DFT code for the forces and phonopy 4.13 for the interpolation, with our own scripts for the force constants and sums", "known_error": "In our tests of r²SCAN, 11 of 136 crystals with a measured structure had an imaginary mode, and in 7 crystals whose lowest mode was at 20i to 73i cm⁻¹, VASP's lay within 9 cm⁻¹ of it."}, "notes": ["Its magnetic state has less symmetry than its space group, as has any distortion that comes with it, which can split modes, and where it makes two kinds of one named point, the softer is listed.", "The remaining notes are on the crystal's structure and ground state.", "In our tests on five chlorides and bromides, the gap in r²SCAN with a U was up to 1.5 eV too narrow. We have tested no fluoride, whose gap may be several eV too narrow.", "r²SCAN+U can choose the wrong magnetic order, or give one to a crystal that really has none."], "caution": "Some of these results are doubtful; see the notes after them.", "values": {"conductivity_W_per_m_K": null}, "structure": {"cell": {"a": 7.803}, "sites": [["Mn", "4a", 0, 0, 0], ["Ge", "4b", 0.5, 0.5, 0.5], ["F", "24e", 0.2696, 0, 0]], "relaxed_in": "r²SCAN+U (U = 1.7 eV on Mn)", "starting_structure": "a calculated one, made by putting other elements into a structure from the Materials Project or the Crystallography Open Database and relaxing it with the learned potential PET-OMat"}, "ground_state": {"method": "r²SCAN+U", "program": "our DFT code", "energy_above_hull_meV_per_atom": 17, "magnetic_order": "antiferromagnetic"}, "notes_on_the_results": {"notes": ["No conductivity was calculated, since the Boltzmann equation needs every phonon to be real.", "There are imaginary modes at 3 of the 4 wavevectors that were calculated. The lowest calculated mode is 56i cm⁻¹ at Γ. It has 100% of its kinetic energy on F. F moves furthest. So the crystal would distort at 0 K, unless zero-point motion prevents it. Heat can make such a structure stable, which harmonic phonons can't show.", "The remaining notes are on the crystal's structure and ground state.", "The crystal lies 17 meV per atom above another structure of this formula, one built by analogy with a form of MnSnF₆, in space group R-3."]}, "run_times": {"this_property": ["Our DFT code, r²SCAN+U single point, 13 runs (16 atoms, 32 k-points, spin-polarised): 24 to 45 s each on 4 vCPUs (AMD EPYC), summing to 7.3 min.", "Our DFT code, r²SCAN+U single point, 12 runs (32 atoms, 16 k-points, spin-polarised): 15 to 21 s each on 16 vCPUs (AMD EPYC), summing to 3.6 min.", "Our DFT code, PBEsol+U single point, 2 runs (16 atoms, spin-polarised): 11 s (36 k-points) and 14 s (150 k-points) on 4 vCPUs (AMD EPYC).", "Our DFT code, PBEsol+U relaxation (16 atoms, 36 k-points, spin-polarised, 5 steps): 13 s on 4 vCPUs (AMD EPYC).", "Our DFT code, PBEsol+U single point with band energies (16 atoms, 150 k-points, bands at 49 k-points, spin-polarised): 12 s on 16 vCPUs (AMD EPYC).", "Our DFT code, PBEsol+U single point with band energies (16 atoms, 150 k-points, bands at 15 k-points, spin-polarised): 17 s on 4 vCPUs (AMD EPYC).", "Our DFT code, PBEsol+U DFPT permittivity and Born charges with their ground state (16 atoms, 36 k-points, further k-points of its own for the field's response, spin-polarised): 17 s on 16 vCPUs (AMD EPYC).", "phonopy, phonon spectrum and thermal properties from given force constants (8 atoms): 3 s on 4 vCPUs (Intel Xeon).", "phonopy, phonon density of states from given force constants (8 atoms): 3 s on 4 vCPUs (Intel Xeon).", "Together these used 99 vCPU-minutes."]}}